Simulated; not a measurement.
{"formula": "LaZrZn2", "space_group": "P4/mmm", "property": "plasma frequency and Fermi velocity", "method": {"name": "r²SCAN", "program": "The DFT code and BoltzTraP2 26.3.1", "known_error": "In our tests on 28 metals, its plasma frequencies missed the measured ones by 13% in the median and were mostly too high, most of all in the magnets Fe and FeSn, at 1.7 and 2.6 times the measured."}, "notes": ["BoltzTraP2 interpolated the bands from 224 irreducible k-points. The sums over the Fermi surface are at 300 K, without spin–orbit coupling. The plasma frequency is Drude's, unscreened. All electrons are taken to have one mean free path λ, which isn't calculated. Correlations that make electrons heavier are left out."], "structure": {"cell": {"a": 3.486, "c": 7.216}, "sites": [["La", "1a", 0, 0, 0], ["Zr", "1b", 0, 0, 0.5], ["Zn", "2h", 0.5, 0.5, 0.2979]], "relaxed_in": "r²SCAN", "starting_structure": "a calculated one from the Alexandria database"}, "values": {"plasma_frequency_eV": 3.43, "rms_fermi_velocity_1e5_m_per_s": 3.75, "resistivity_times_mean_free_path_1e-16_ohm_m2": 17.5, "lowest_plasma_frequency_eV": 2.47, "highest_plasma_frequency_eV": 3.82, "resistivity_times_mean_free_path_along_best_axis_1e-16_ohm_m2": 14.5, "resistivity_times_mean_free_path_along_worst_axis_1e-16_ohm_m2": 30.0}, "ground_state": {"method": "r²SCAN", "program": "dft", "energy_above_hull_meV_per_atom": 54, "magnetic_order": "none"}, "notes_on_the_results": {"notes": ["The plasma frequency is 3.82 eV in the ab plane and 2.47 along c, with a root mean square of 3.43. On their own k-mesh, these sums have 0.70 states per eV and atom at the Fermi level.", "The resistivity times λ is 14.5 × 10⁻¹⁶ Ω m² in the ab plane and 30.0 along c, with a harmonic mean of 17.5."]}, "run_times": {"this_property": ["r²SCAN single point with band energies, 3 runs (4 atoms, 486 k-points): from 8 s (bands at 93 k-points) to 17 s (bands at 320 k-points) on 4 vCPUs (AMD EPYC), summing to 36 s.", "BoltzTraP2, band interpolation and Boltzmann transport, 2 runs (4 atoms, 5 bands): 7 s (93 irreducible k-points) and 8 s (224 irreducible k-points) on 4 vCPUs (AMD EPYC).", "Together these used 3.4 vCPU-minutes."]}}